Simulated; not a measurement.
{"formula": "Na2TeBr6", "space_group": "R-3", "property": "lattice thermal conductivity", "of": {"temperature_K": 600}, "method": {"name": "the phonons' Boltzmann equation with three-phonon, four-phonon and isotope scattering, and wave-like tunnelling between branches, on forces from r²SCAN+rVV10", "program": "The DFT code, phono3py 4.13 and FourPhonon 1.3, with our own scripts for the force constants", "known_error": "In our tests near 300 K, some in PBEsol, crystals that were too anharmonic for this method or had imaginary modes came out at 0.3 to 4 times the measured value."}, "notes": ["The crystal is taken as perfectly ordered, and any mixing of its elements on one kind of site, as in a solid solution, would usually lower the conductivity, and greatly if their masses differ widely.", "Wavevectors q are in the reciprocal axes of the conventional cell.", "The values leave out spin–orbit coupling.", "The remaining notes are on the crystal's structure and ground state.", "The gap of a halide in r²SCAN+rVV10 is typically 25 to 35% too narrow, by our tests.", "With spin–orbit coupling a gap in r²SCAN+rVV10 is usually too narrow, so it needn't be nearer the real one than the gap without."], "caution": "Some of these results are doubtful; see the notes after them.", "structure": {"cell": {"a": 7.161, "c": 18.58}, "sites": [["Na", "6c", 0, 0, 0.3254], ["Te", "3a", 0, 0, 0], ["Br", "18f", 0.0164, 0.3187, 0.0851]], "relaxed_in": "r²SCAN+rVV10", "starting_structure": "a calculated one, made by putting other elements into a structure from the Materials Project or the Crystallography Open Database and relaxing it with the learned potential PET-OMat"}, "values": {"conductivity_W_per_m_K": null}, "ground_state": {"method": "r²SCAN+rVV10", "program": "dft", "energy_above_hull_meV_per_atom": 0, "magnetic_order": "none"}, "notes_on_the_results": {"notes": ["The conductivity isn't settled, since in displacements as large as thermal motion's at 600 K the cubic forces are 33.4% of the harmonic ones, and we trust force constants of the lattice at rest only up to 30%. The fitted force constants give no imaginary phonon.", "Its phonons' widths are on average 13.6% of their frequencies, where we trust this perturbation theory only up to 8%. Without four-phonon scattering, whose calculated rates are unsure once they are so high, the mean width would be 7.9%. Much of the heat would pass by tunnelling between modes, which this method overestimates in a crystal of weakly bound layers, chains or molecules. The solution itself came to 0.40 W/(m K), as a mean over directions. That and the figures below may be far off, and count as no values. In our tests, crystals that were too anharmonic mostly came out at 0.4 to 0.9 times their measured conductivities, but CuI at 4 times. The force constants were fitted to the forces in 158 randomly displaced supercells, with Born charges found by perturbation theory with r²SCAN.", "By direction, the solution came to 0.49 W/(m K) in the plane of a and b, and 0.22 along c. The lowest isn't settled, since much of it is tunnelling between modes, which this method overestimates across weakly bound layers or chains.", "The heat capacity is 1.35 MJ/(m³ K). In displacements as large as classical thermal motion's, the cubic forces are 33% of the harmonic ones. The strongest bonds set that figure, which says little of a loosely held atom. Over all the modes, most of which carry little heat, the phonons' widths are on average 13.6% of their frequencies, and would be 7.9% without four-phonon scattering. Four-phonon collisions make 26% of the scattering of those that carry the heat.", "Half of the heat is carried by phonons below 26 cm⁻¹, and nine tenths below 76, in a spectrum that reaches 232 and whose widest gap runs from 103 to 125. Half is carried by free paths of over 3.5 nm, in modes that hold 1.8% of the heat capacity. Half is carried by phonons that are faster than 1.2 km/s, and half by those that live longer than 2.9 ps. These medians follow whichever modes still carry the heat, so more scattering can raise them.", "By frequency, in steps of 20 cm⁻¹ from zero, the shares of the heat are 36, 33, 14, 8, 3, 0, 0 and 1%, with 5% above 160. By branch, counted from the lowest at each wavevector, the first 6 carry 25, 22, 21, 8, 4 and 5%, and the other 21 together 16%.", "These are the 8 modes with the largest shares of the heat on this mesh of 1,089 wavevectors, each with its number of equivalent wavevectors, its frequency, speed and lifetime, and their joint share: branch 3 at q = (1/11, 0, 0), ×6, 13 cm⁻¹, 2.7 km/s, 13 ps, 4.8%; branch 1 at q = (1/11, 0, 0), ×6, 6 cm⁻¹, 1.2 km/s, 38 ps, 2.7%; branch 2 at q = (1/11, 0, 0), ×6, 8 cm⁻¹, 1.7 km/s, 17 ps, 2.7%; branch 1 at q = (0, 1/11, 1/3), ×6, 10 cm⁻¹, 1.6 km/s, 16 ps, 2.2%; branch 1 at q = (1/11, 0, 1/3), ×6, 10 cm⁻¹, 1.6 km/s, 14 ps, 2.0%; branch 3 at q = (1/11, 0, 1/3), ×6, 18 cm⁻¹, 2.3 km/s, 5.2 ps, 1.6%; branch 3 at q = (0, 1/11, 1/3), ×6, 18 cm⁻¹, 2.3 km/s, 4.9 ps, 1.5%; branch 2 at q = (0, 1/11, 1/3), ×6, 12 cm⁻¹, 1.5 km/s, 12 ps, 1.5%. The modes nearest Γ also stand for the longer waves that the mesh misses, so their shares, and those of the lowest frequencies, depend on the mesh. The four-phonon rates are sampled at random, so the lifetime and share of a mode that is scattered mostly that way can be far off.", "It would be 26% higher without four-phonon scattering, the same with one isotope of each element, and 1% lower by relaxation times, which treat every collision as resisting the flow. Tunnelling between modes gives 38% of it, or 0.15 W/(m K), which is left out of the shares of the heat above. Our own correction for the longest sound waves, which phono3py's mesh samples poorly, gives 6% of the conductivity. In grains of 100 nm, whose walls scatter every phonon, it is 0.38 W/(m K), or 95% as much. That includes 0.15 W/(m K) of tunnelling, which was calculated again with the walls' scattering added to the modes' widths. Of the heat in those grains, tunnelling aside, half is carried below 28 cm⁻¹ and nine tenths below 79, and the lowest three branches carry 65%. Tunnelling isn't calculated again for the mean values without four-phonon scattering and with one isotope of each element, but is held at 0.15 W/(m K).", "By the fitted force constants, the lowest optical mode at Γ is 35 cm⁻¹, moving the atoms mostly perpendicular to c, with 82% of its kinetic energy on Br and 18% on Na; and the lowest mode of the waves that double the cell, at q = (0, 0, 3/2), is 22 cm⁻¹, moving the atoms mostly perpendicular to c, with 71% of its kinetic energy on Br and 22% on Te. Under 40 cm⁻¹ the fit can be off by tens of cm⁻¹, and can hide a weak instability. A mode can be low because its atoms are heavy, so these shares needn't show which atom is held most loosely.", "At 600 K its phonons are strongly damped. Heat then also shifts their frequencies, which is left out, and can change the value by a third or more.", "A separate calculation of its harmonic spectrum, by frozen waves, found no imaginary mode at its own wavevectors."]}, "run_times": {"this_property": ["Drawing of randomly displaced supercells: 2 s on 4 vCPUs (AMD EPYC).", "r²SCAN+rVV10 single point, 116 runs: from 13 s (27 atoms, 4 k-points) to 40 s (36 atoms, 4 k-points) on 4 vCPUs (Intel Xeon), summing to 44 min.", "r²SCAN+rVV10 single point, 46 runs: from 5 s (45 atoms, 4 k-points) to 24 s (45 atoms, 2×2×2 k-mesh) on 16 vCPUs, summing to 9.1 min.", "r²SCAN DFPT permittivity and Born charges with their ground state (9 atoms, 4×4×4 k-mesh, further k-points of its own for the field's response): 14 s on 16 vCPUs (Intel Xeon).", "phono3py and FourPhonon, phonon Boltzmann transport with three-phonon scattering and randomly sampled four-phonon processes, after a fit of force constants to given forces (9 atoms, 1,089 three-phonon q-points): 2.6 min on 16 vCPUs (AMD EPYC).", "Together these used 6.1 vCPU-hours."]}}